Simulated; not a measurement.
{"formula": "DyH3", "space_group": "P-3c1", "property": "relaxed structure and formation energy", "method": {"name": "r²SCAN", "program": "our DFT code", "known_error": "On compounds of trivalent lanthanides with 4f in the core in our tests, it missed measured volumes by 1.5% and five formation enthalpies by 0.1 eV per atom on average. Its competing phases and elements may have used one too. Put on one zero, their energies agreed within 0.13 meV per atom in nine of ten, but about one magnetic run in fifty ended in another state."}, "notes": ["A learned potential took the relaxation's first steps, and DFT finished it. No distortion of lower symmetry was looked for, except any that an order of spins or orbitals brings, so the crystal may be unstable against one.", "The hull is built from a list of measured and predicted phases of these elements, in the same method. Most of those were relaxed by a learned potential and then loosely by DFT, which in a few left the potential's cell as it was.", "The formation energy leaves out zero-point energy, which matters with so much hydrogen.", "A label such as H1 counts that element's sites, in the structure's order.", "Dy is calculated as trivalent, with its 4f electrons held in the core, so their moment and levels are left out. Its PAW file is pslibrary's, regenerated with an added f projector that was set by agreement with VASP."], "caution": "Some of these results are doubtful; see the notes after them.", "structure": {"cell": {"a": 6.312, "c": 6.585}, "sites": [["Dy", "6f", 0.3373, 0, 0.25], ["H", "2a", 0, 0, 0.25], ["H", "4d", "1/3", "2/3", 0.1873], ["H", "12g", 0.0313, 0.3523, 0.9089]], "relaxed_in": "r²SCAN", "before_relaxation": {"source": "a calculated one from the Materials Project", "space_group": "P-3c1", "cell": {"a": 6.311, "c": 6.582}, "sites": [["Dy", "6f", 0.3371, 0, 0.25], ["H", "2a", 0, 0, 0.25], ["H", "4d", "1/3", "2/3", 0.1875], ["H", "12g", 0.0312, 0.3517, 0.9094]]}}, "values": {"formation_energy_eV_per_atom": -0.721, "energy_above_hull_meV_per_atom": 0, "band_gap_eV": 0.0, "states_at_fermi_level_per_eV_per_atom": 0.005, "unenhanced_sommerfeld_coefficient_mJ_per_K2_per_mol_of_atoms": 0.011, "density_g_per_cm3": 7.26, "volume_Å3_per_atom": 9.47, "magnetic_order_without_4f_moments": "none", "dimensions_of_bonding": 3, "is_polar": false, "nearest_neighbours_Å": {"H–H": 2.12, "Dy–H": 2.13}, "neighbours": {"Dy": "11 H at 2.13 to 2.51 Å and 6 Dy (4 at 3.62 and 2 at 3.69 Å)", "H1": "3 Dy at 2.13 Å", "H2": "3 Dy at 2.13 Å", "H3": "1 H at 2.12 Å and 4 Dy at 2.24 to 2.51 Å"}, "lowest_mixture_of_other_formulas": [{"formula": "Dy2H5", "space_group": "I4_1/amd", "share_of_atoms": 0.875, "formation_energy_eV_per_atom": -0.74, "structure_is_by_analogy": true}, {"formula": "H2", "share_of_atoms": 0.125}], "energy_above_that_mixture_meV_per_atom": -74}, "measured": ["Measured on DyH3 (hexagonal, P-3c1): density 7.1 g/cm³ (298 K)."], "notes_on_the_results": {"notes": ["The states at the Fermi level are averaged over about 0.1 eV. The mesh of k-points doesn't resolve so few, so they and the Sommerfeld coefficient are only rough.", "The formation energy is relative to hcp Dy (with weak ferromagnetic 5d moments in r²SCAN; another order or stacking of that metal may lie slightly lower) and H₂ molecules.", "Another structure of this formula, one built by analogy with a form of YH₃, in space group P6_3cm, is level with the crystal, and has nearly the same volume.", "The relaxed crystal is itself among the listed phases, one from the Materials Project, and the Materials Project or the COD lists a sample in its space group.", "Formation energies here have false steps from one lanthanide to the next. The energy above the hull mostly cancels these steps. These calculations overstate the lanthanides' contraction. In our r²SCAN tests against measured cells, insulators' volumes were typically 2% too large with Pr or Nd and 1 to 2% too small with Dy to Tm, against 0.5% too large with Y, La or Lu.", "No moments survive from a start with parallel spins.", "Any gap is under 0.05 eV, as the valence and conduction bands touch or nearly do. They are at most 0.01 eV apart.", "Its bands, in r²SCAN, touch or overlap only slightly, and that functional can close a real gap."]}, "run_times": {"relaxation_and_ground_state": ["The learned potential PET-OMat, first guess at the structure, which DFT may not use (24 atoms): 9 s on 4 vCPUs (AMD EPYC).", "Our DFT code, r²SCAN single point, 2 runs (24 atoms): 9 s (144 k-points, light settings) and 12 s (4×4×4 k-mesh, spin-polarised) on 4 vCPUs (AMD EPYC).", "Our DFT code, r²SCAN single point, 2 runs (24 atoms): 8 s (486 k-points) and 8 s (144 k-points, spin-polarised, light settings) on 16 vCPUs (AMD EPYC).", "Our DFT code, r²SCAN relaxation, 2 runs (24 atoms): 6 s (5×5×5 k-mesh, 7 steps) and 6 s (180 k-points, 2 steps) on 16 vCPUs (AMD EPYC).", "Our DFT code, r²SCAN single point with band energies, 4 runs (24 atoms, 243 k-points): from 5 s (bands at 14 k-points) to 13 s (bands at 394 k-points) on 16 vCPUs (AMD EPYC), summing to 32 s.", "Together these used 18 vCPU-minutes."]}}